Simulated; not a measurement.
{"series": "β-Hydride elimination from NiPr2 in MH3(NiPr2), in the gas", "what_changes": "the central atom, M", "about": "These values are gathered from the members' own records, and the series may have further members that aren't given here. A pair of members is compared in the methods that have both. The methods disagree on it if two put it in opposite orders, each by more than any stated margin, and it's otherwise too close to tell if one is within that margin. Signs are counted likewise. A percentage is null where the mean size is within the margin. Agreement between methods doesn't show that they're right.", "quantities": [{"quantity": "the reaction's enthalpy at 298 K, in kJ/mol", "methods_and_checks": ["Single points, in Gaussian bases, on PBE0-D3(BJ) structures, with shared vibrational and spin–orbit terms. CCSD(T) is in a triple-zeta basis, with MP2's correction to quadruple zeta. A member may never have been made. The check that follows covers only the members that are marked as within it. On 16 measured enthalpies of reductive elimination (of H2, CH4, SiH4 or a halogen, mostly from groups 13 and 14), ωB97M-V is off by a mean of 11 kJ/mol (3.7%), and passes the marks that were set beforehand."], "members": [{"member": "SiH3(NiPr2)", "ωB97M-V": 107.8, "PBE0-D3(BJ)": 111.0, "r²SCAN-D4": 101.1, "ωB97M(2)": 105.5, "CCSD(T)": 104.4}, {"member": "GeH3(NiPr2)", "ωB97M-V": 56.4, "PBE0-D3(BJ)": 60.3, "r²SCAN-D4": 49.5, "ωB97M(2)": 57.4, "CCSD(T)": 57.2}, {"member": "SnH3(NiPr2)", "ωB97M-V": 51.2, "PBE0-D3(BJ)": 54.2, "r²SCAN-D4": 45.2, "ωB97M(2)": 52.6, "CCSD(T)": 53.3}], "agreement": {"margin": 4.0, "all methods": {"on_each_member's_sign": {"agree": 3, "disagree": 0}, "on_each_pair's_order": {"agree": 2, "disagree": 0, "too_close_to_tell": 1}}, "PBE0-D3(BJ) against ωB97M-V": {"on_each_member's_sign": {"agree": 3, "disagree": 0}, "on_each_pair's_order": {"agree": 3, "disagree": 0}, "mean_difference": 3.37, "mean_absolute_difference_as_percent_of_the_mean_size": 4.7, "mean_absolute_difference_in_changes_between_members_as_percent_of_their_mean_size": 1.6}, "r²SCAN-D4 against ωB97M-V": {"on_each_member's_sign": {"agree": 3, "disagree": 0}, "on_each_pair's_order": {"agree": 3, "disagree": 0}, "mean_difference": -6.53, "mean_absolute_difference_as_percent_of_the_mean_size": 9.1, "mean_absolute_difference_in_changes_between_members_as_percent_of_their_mean_size": 1.6}, "ωB97M(2) against ωB97M-V": {"on_each_member's_sign": {"agree": 3, "disagree": 0}, "on_each_pair's_order": {"agree": 3, "disagree": 0}, "mean_difference": 0.0333, "mean_absolute_difference_as_percent_of_the_mean_size": 2.2, "mean_absolute_difference_in_changes_between_members_as_percent_of_their_mean_size": 6.5}, "CCSD(T) against ωB97M-V": {"on_each_member's_sign": {"agree": 3, "disagree": 0}, "on_each_pair's_order": {"agree": 2, "disagree": 0, "too_close_to_tell": 1}, "mean_difference": -0.167, "mean_absolute_difference_as_percent_of_the_mean_size": 2.9, "mean_absolute_difference_in_changes_between_members_as_percent_of_their_mean_size": 9.7}}}, {"quantity": "the saddle point's enthalpy over the separate reactants at 298 K, in kJ/mol", "methods_and_checks": ["Single points, in Gaussian bases, on PBE0-D3(BJ) structures, with shared vibrational and spin–orbit terms. CCSD(T) is in a triple-zeta basis, with MP2's correction to quadruple zeta. A member may never have been made. The check that follows covers only the members that are marked as within it. A check on 9 measured activation energies (of β-hydride elimination from alkyls of B, Al and Ga, and of the decay of SiH4, Si2H6 and GeH4) missed its marks, as only 5 gave a saddle in PBE0. With ωB97M-V added for such saddles, 9 of the same cases give one, and ωB97M-V is off by a mean of 10 kJ/mol (6.3%), and most on Si2H6, whose saddle lies under its products. Its changes between like molecules are 83% off, and too few are clear for a verdict."], "members": [{"member": "SiH3(NiPr2)", "ωB97M-V": 291.4, "PBE0-D3(BJ)": 279.3, "r²SCAN-D4": 269.6, "ωB97M(2)": 296.2, "CCSD(T)": 296.6}, {"member": "GeH3(NiPr2)", "ωB97M-V": 298.1, "PBE0-D3(BJ)": 287.2, "r²SCAN-D4": 277.9, "ωB97M(2)": 302.0, "CCSD(T)": 302.1}, {"member": "SnH3(NiPr2)", "ωB97M-V": 238.9, "PBE0-D3(BJ)": 230.4, "r²SCAN-D4": 216.4, "ωB97M(2)": 243.1, "CCSD(T)": 242.5}], "agreement": {"margin": 4.0, "all methods": {"on_each_member's_sign": {"agree": 3, "disagree": 0}, "on_each_pair's_order": {"agree": 3, "disagree": 0}}, "PBE0-D3(BJ) against ωB97M-V": {"on_each_member's_sign": {"agree": 3, "disagree": 0}, "on_each_pair's_order": {"agree": 3, "disagree": 0}, "mean_difference": -10.5, "mean_absolute_difference_as_percent_of_the_mean_size": 3.8, "mean_absolute_difference_in_changes_between_members_as_percent_of_their_mean_size": 6.1}, "r²SCAN-D4 against ωB97M-V": {"on_each_member's_sign": {"agree": 3, "disagree": 0}, "on_each_pair's_order": {"agree": 3, "disagree": 0}, "mean_difference": -21.5, "mean_absolute_difference_as_percent_of_the_mean_size": 7.8, "mean_absolute_difference_in_changes_between_members_as_percent_of_their_mean_size": 3.9}, "ωB97M(2) against ωB97M-V": {"on_each_member's_sign": {"agree": 3, "disagree": 0}, "on_each_pair's_order": {"agree": 3, "disagree": 0}, "mean_difference": 4.3, "mean_absolute_difference_as_percent_of_the_mean_size": 1.6, "mean_absolute_difference_in_changes_between_members_as_percent_of_their_mean_size": 1.5}, "CCSD(T) against ωB97M-V": {"on_each_member's_sign": {"agree": 3, "disagree": 0}, "on_each_pair's_order": {"agree": 3, "disagree": 0}, "mean_difference": 4.27, "mean_absolute_difference_as_percent_of_the_mean_size": 1.5, "mean_absolute_difference_in_changes_between_members_as_percent_of_their_mean_size": 2.7}}}]}